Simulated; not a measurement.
{"formula": "SnNbF7", "space_group": "P2_1/m", "property": "point defect", "of": {"defect": "F vacancy", "site": ["F", "2e", 0.3773, 0.25, 0.4175]}, "method": {"name": "r²SCAN+rVV10 supercell at one k-point, searched from several starting structures in PBEsol, corrected for its size, and set against HSE06's band edges", "program": "VASP 6.6.1, with our DFT code for the band edges and the permittivity, and pydefect 0.10.1 for the correction", "known_error": "Seven anion vacancies' levels were 0.6 eV from measured ones on average; formation energies were 0.5 eV off for Schottky and Frenkel pairs, nearly all in halides, and a like calculation of neutral oxygen vacancies was 0.8 eV off."}, "notes": ["The remaining notes are on the crystal's structure and ground state.", "The gap of a halide in r²SCAN+rVV10 is typically 25 to 35% too narrow, by our tests."], "caution": "Some of these results are doubtful; see the notes after them.", "structure": {"cell": {"a": 4.877, "b": 7.264, "c": 6.731, "beta": 93.69}, "sites": [["Sn", "2e", 0.0503, 0.25, 0.1698], ["Nb", "2e", 0.5428, 0.25, 0.7015], ["F", "2e", 0.3773, 0.25, 0.4175], ["F", "2e", 0.404, 0.25, 0.9849], ["F", "2e", 0.8494, 0.25, 0.5447], ["F", "4f", 0.2014, 0.571, 0.1486], ["F", "4f", 0.3193, 0.0399, 0.6942]], "relaxed_in": "r²SCAN+rVV10", "starting_structure": "a guess, made by putting other elements into another crystal's structure, and relaxing or resizing it with learned potentials"}, "values": {"host_band_gap_eV": 4.42, "stable_charges": [1, 0, -1], "transition_levels": [{"charges": "+1/0", "above_valence_band_eV": 3.34, "below_conduction_band_eV": 1.08}, {"charges": "0/-1", "above_valence_band_eV": 4.12, "below_conduction_band_eV": 0.31}], "formation_energy_with_fermi_level_at_valence_band_top_eV": {"+1": -2.67, "0": 0.67, "-1": 4.79}, "formation_energy_with_fermi_level_in_mid_gap_eV": -0.46, "growth_for_these_energies": {"favours_the_defect": "most", "chemical_potentials_from_elements_at_0_K_eV": {"F": -3.82}, "in_equilibrium_with": ["elemental Sn", "solid NbF₅ from the Materials Project"]}, "opposite_growth": {"chemical_potentials_from_elements_at_0_K_eV": {"F": -2.94}, "in_equilibrium_with": ["solid NbF₅ from the Materials Project", "solid SnF₃ (structure by analogy)"], "adds_to_formation_energy_eV": 0.87}, "unpaired_electrons": {"+1": 0, "0": 1, "-1": 0}, "capture_of_a_carrier": {"charge_before": 0, "captures": "hole", "zero_phonon_line_eV": 3.34, "relaxation_energy_eV": 1.35, "mean_phonon_energy_meV": 57, "huang_rhys_factor": 23.6, "classical_barrier_to_nonradiative_capture_eV": 0.74, "emission_peak_if_radiative_eV": 1.99, "emission_width_at_300_K_eV": 0.73}}, "ground_state": {"method": "r²SCAN+rVV10", "program": "our DFT code", "energy_above_hull_meV_per_atom": 0, "magnetic_order": "none"}, "notes_on_the_results": {"notes": ["By its imaginary polar vibration the perfect crystal would distort at 0 K, and these numbers are for the undistorted form.", "Charges from +1 to −1 were calculated, in a supercell of 72 atoms whose images lie 9.9 Å apart. There, at one mean-value k-point, away from Γ, VASP relaxed nine defect structures with PBEsol, and then, with r²SCAN+rVV10, the best at each charge that the defect held. A relaxation stops, often at its first step in the second functional, once it is predicted to gain under 4 meV more in the first or 8 meV in the second, and that gain is counted. One that runs out of steps may have up to 50 meV left. The size correction (after Kumagai and Oba) uses a static permittivity taken as 14 to over 200 by axis. In our DFT code's perturbation theory with r²SCAN a polar vibration is imaginary, at 45i cm⁻¹, so the crystal has no static permittivity of its own, and that vibration is taken as real and very soft. Of three sites it is on the one that is lowest at a charge of +1, by 0.24 and 0.25 eV in PBEsol. Its other charges were started only there, and on another site its levels may differ. Of the five sites that F has, only three were calculated.", "Aligned by the mean electrostatic potential, HSE06's valence-band top lies 0.47 eV below r²SCAN+rVV10's, and its conduction-band bottom 0.52 eV above r²SCAN+rVV10's, whose gap is 3.43 eV with the supercell's settings. These values leave out spin–orbit coupling, which hardly changes the ground state's gap. Unless it is said below, a deep level stays put while those edges move, so its depth changes by that edge's shift.", "At a charge of +1, its nearest Nb (at first 2.03 Å away) moves about 0.15 Å outwards, its nearest Sn (at first 2.23 Å away) moves about 0.2 Å outwards, and its 3 nearest F (at first 2.40 to 2.44 Å away) move by 0.2 to 0.6 Å inwards. At a charge of 0, with one unpaired electron and 89% of the atoms' spin on one Nb, its nearest Nb (at first 2.03 Å away) moves about 0.1 Å outwards, its nearest Sn (at first 2.23 Å away) moves about 0.15 Å outwards, and its 3 nearest F (at first 2.40 to 2.44 Å away) move by 0.1 to 0.4 Å inwards. At a charge of −1, its nearest Nb (at first 2.03 Å away) moves about 0.25 Å inwards, its nearest Sn (at first 2.23 Å away) moves about 0.9 Å inwards, and its 3 nearest F (at first 2.40 to 2.44 Å away) move by 0.1 to 0.3 Å inwards.", "At a charge of 0 the defect can capture a hole from the valence-band top, which frees 3.34 eV. The atoms then move, by 4.6 amu^½ Å in mass-weighted distance, and give 1.35 eV to phonons, so the emission peaks at 1.99 eV. Of that relaxation, 0.55 eV is the correction for the cell's size, mostly for the ions' polarisation beyond it. The motion and its forces are only those within the cell. By the forces that set off that motion, the phonons' mean energy is 57 meV, and so the Huang–Rhys factor is 24. That makes the band 0.65 eV wide at half its height in the cold, and 0.73 eV at 300 K. The two states' parabolas cross 0.74 eV up, which is the classical barrier to capture without light. Any error in HSE06's gap passes into these energies. Stiff modes rule the phonons' mean energy, so the Huang–Rhys factor is a lower bound. In our tests in GaN, this method's emission peaks were 0.15 to 0.9 eV too low.", "F₂ is taken as no richer than at 1000 K and 1 bar, and all else is at 0 K. With the Fermi level less than 2.67 eV above the valence-band top its energy is below zero, so it would form until it had pushed the Fermi level back.", "The level (0/−1) lies inside r²SCAN's own conduction band, and would leave the gap if it moved with that edge to HSE06's. HSE06 often makes so wide a gap too narrow, by a few tenths of an eV or, in the widest, by over 2 eV, so levels may lie further from one edge or both than is given, and one just inside the true gap may be missed. The edges' error also passes into the formation energies of charged states, and of those with a shallow or localised carrier."]}, "run_times": {"this_property": ["Our DFT code, r²SCAN single point (18 atoms, 40 k-points): 11 s on 4 vCPUs (AMD EPYC).", "Our DFT code, r²SCAN single point (18 atoms, 168 k-points): 10 s on 16 vCPUs (AMD EPYC).", "Our DFT code, r²SCAN single point with band energies (18 atoms, 40 k-points, bands at 110 k-points): 13 s on 16 vCPUs (AMD EPYC).", "Our DFT code, r²SCAN single point with band energies (18 atoms, 40 k-points, bands at 39 k-points): 12 s on 4 vCPUs (AMD EPYC).", "Our DFT code, HSE06 single point with band energies (18 atoms, 24 k-points, bands at 2 k-points): 44 s on 16 vCPUs (AMD EPYC).", "Our DFT code, r²SCAN single point with band energies (18 atoms, 72 k-points, bands at 4 k-points): 14 s on 4 vCPUs (AMD EPYC).", "Our DFT code, r²SCAN DFPT Γ-point phonons, permittivity and Born charges with their ground state (18 atoms, 40 k-points, further k-points of its own for the field's response): 45 s on 16 vCPUs (AMD EPYC).", "pydefect, finite-size charge corrections, 10 runs: 2 to 5 s each on 4 vCPUs (AMD EPYC), summing to 35 s.", "Its runs, timed or not, include those on the perfect crystal, and any on an element, but not those behind its hull of competing phases."]}}